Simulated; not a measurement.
{"formula": "Fe4Rh5In", "space_group": "P4/mmm", "property": "altermagnetism and spin splitting", "method": {"name": "r²SCAN", "program": "dft", "known_error": "Its classing of a given order agreed with a second analysis for all 137 antiferromagnets in our tests, so it is as sure as the calculated order and structure."}, "notes": ["In the calculated order, spins are parallel out to 6.01 Å, and opposed in all of the Fe2–Fe2 pairs at 6.56 Å and in none of the Fe1–Fe1 pairs at 6.71 Å. An element's sites are numbered as they come in the structure. The real crystal's pattern can be another.", "The remaining notes are on the crystal's structure and ground state.", "r²SCAN puts the magnetic metals Cr, Fe and Co too low in energy beside many of their compounds, so one that has been made can seem unstable, most of all where that element is among its competing phases.", "r²SCAN can give a metal moments that are too large, or that the real one lacks, and can choose the wrong order."], "caution": "The crystal's structure or ground state is in some doubt; see the notes after the results.", "structure": {"cell": {"a": 3.004, "c": 15.577}, "sites": [["Fe", "2g", 0, 0, 0.096], ["Fe", "2g", 0, 0, 0.2893], ["Rh", "1c", 0.5, 0.5, 0], ["Rh", "2h", 0.5, 0.5, 0.1913], ["Rh", "2h", 0.5, 0.5, 0.3801], ["In", "1b", 0, 0, 0.5]], "relaxed_in": "r²SCAN", "starting_structure": "a calculated one from the Alexandria database"}, "values": {"is_altermagnet": false, "largest_spin_moment_within_a_sphere_μB": 3.45}, "ground_state": {"method": "r²SCAN", "program": "dft", "energy_above_hull_meV_per_atom": 3, "magnetic_order": "antiferromagnetic"}, "notes_on_the_results": {"notes": ["It isn't an altermagnet, since a translation takes one spin's atoms to the other's, which makes the two spins' bands the same at every k-point. None of the orders that were searched is one.", "The remaining notes are on the crystal's structure and ground state.", "The ground state leaves out spin–orbit coupling, which is strong on Rh, and can change or remove the moments, and with them the order and any gap."]}}